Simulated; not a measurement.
{"formula": "NpH2F4", "space_group": "P2/m", "property": "Bader charges", "method": {"name": "r²SCAN+rVV10, with Bader's analysis of the density", "program": "our DFT code", "known_error": "In our tests on over 100 crystals, our DFT code's and VASP's mean charges of an element differed by 0.01 e in the median, and by about 0.3 e at most, in perchlorates, where our DFT code's match a calculation with all the electrons."}, "notes": ["A Bader charge is not an oxidation state: in a salt it's usually smaller, and in an alloy it also counts how the atoms share the space.", "Our own script averages the atoms' charges, and gives any maximum of the density on a bond between two like atoms of a non-metal or metalloid to those atoms.", "The values leave out spin–orbit coupling.", "The remaining notes are on the crystal's structure and ground state.", "A partly filled 5f shell has several states in r²SCAN, and a calculation can end in one that is up to 0.1 eV per atom above the lowest, with another gap and another ranking of the magnetic orders.", "The ground state's moments on neptunium are the spins alone, without the orbital moments that spin–orbit coupling brings. The real moments on neptunium, and their order, may be quite different, or they may vanish.", "r²SCAN puts the filled 5f levels of neptunium too high and the empty ones too low, so the real gap may be much wider than r²SCAN's, as it was by 1.5 to 2 eV in our tests of three dioxides.", "With spin–orbit coupling a gap in r²SCAN+rVV10 is usually too narrow, so it needn't be nearer the real one than the gap without.", "r²SCAN+rVV10 can choose the wrong magnetic order, or give one to a crystal that really has none."], "caution": "The crystal's structure or ground state is in some doubt; see the notes after the results.", "structure": {"cell": {"a": 3.854, "b": 3.82, "c": 7.188, "beta": 93.77}, "sites": [["Np", "1a", 0, 0, 0], ["H", "2n", 0.4582, 0.5, 0.5452], ["F", "2m", 0.5029, 0, 0.8311], ["F", "2n", -0.0289, 0.5, 0.169]], "relaxed_in": "r²SCAN+rVV10", "starting_structure": "a calculated one from the Alexandria database"}, "values": {"mean_charges_e": {"Np": 2.82, "H": 0.01, "F": -0.71}, "mean_basin_volumes_Å3": {"Np": 15.7, "H": 9.1, "F": 14.8}}, "ground_state": {"method": "r²SCAN+rVV10", "program": "our DFT code", "energy_above_hull_meV_per_atom": 113, "magnetic_order": "ferromagnetic", "kind_of_order_is_decided_in_this_method": false}, "notes_on_the_results": {"notes": ["The basins leave out 12% of the cell, where the density is under 0.001 electrons per bohr³.", "The remaining notes are on the crystal's structure and ground state.", "The magnetic order is undecided, since the lowest states are too close to rank with confidence."]}, "run_times": {"this_property": ["Our DFT code, r²SCAN+rVV10 single point with Bader charges (7 atoms, 448 k-points, spin-polarised): 36 s on 16 vCPUs (Intel Xeon)."]}}